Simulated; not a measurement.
{"property": "segregation of a dopant, solute or vacancy to a planar fault", "host": "Al", "host_structure": "fcc", "fault": "intrinsic stacking fault on (1 1 1)", "guest": "Cu on a site of Al", "series": ["Guests on sites of Al at the intrinsic stacking fault on (1 1 1) in fcc Al"], "definition": "A segregation energy is that of the cell with the guest at a site, less that with it at the reference, 12.7 Å from the fault's middle. A negative one means that the fault binds the guest.", "method": "r²SCAN in VASP 6.6.1, with plane waves and PAW, in a fixed periodic cell of 132 sites, in which the faults lie 25 Å apart and the guest 9.8 Å from its images. The learned potential PET-MAD, which knows no charge, relaxed 15 starts, with the guest or its neighbours pushed off each site. r²SCAN relaxed every atom, from each ideal site, with no shake to break a start's symmetry. It took the PAW files Al and Cu, and our own optimiser moved the atoms. Any Bader charges are critic2's, on VASP's grid, and any moments are within the PAW spheres. The plane waves had a cutoff of 370 eV, with Gaussian smearing of 0.2 eV, and energies are taken to zero width. It was relaxed on 4×4×1 k-points, and its energy is on 10×10×3. Each final structure was run with and without spin, on the coarser mesh, and the lower state kept. PBEsol and RPBE repeated the main sites as single points on r²SCAN's structures, at 370 and 370 eV. The structures were scaled by 1.007 for PBEsol and 1.018 for RPBE, which brings the pure host to that functional's own volume. There is no spin–orbit coupling, and no vibration or temperature. Neighbours are listed out to 3.44 Å, or to 1.22 times the nearest one's distance if that is more. The clean fault's and the perfect crystal's values are from smaller cells, with their own meshes and cutoffs.", "known_errors": "No segregation energy has been checked directly. The changes that they imply in an intrinsic fault's energy missed their check against four measured alloys of Cu and Ag, with 5 to 10% of solute: all fell, as measured, but the median error was 75% (8 mJ/m²), and the three of Cu fell too far. Wider or longer cells, or denser k-meshes, moved the energies of ten substitutional solutes in nonmagnetic elemental metals by 0.005 eV (5%) on average, and at most by 0.02. Larger cells weren't tried in compounds. A search with three times the starts and no symmetry changed one of 13 cases drawn at random, none of them an interstitial, by over 0.01 eV. That was Ni in TiN, by 0.06, which can leave its site in several directions. A metal's expansion is an estimate, corrected by the finer mesh's stress and a guessed stiffness, and can differ by 0.05 Å from its relaxed structure's. Any checks and tests that are quoted were made in another program, our DFT code, on like cells. On six nonmagnetic solutes in metals, the two programs' segregation energies differed on average by 0.005 eV (6%) in r²SCAN, and 0.006 (9%) in PBEsol and RPBE.", "segregation_energy_on_the_site_nearest_the_fault's_middle_eV": {"r2SCAN": 0.036, "PBEsol": 0.045, "RPBE": 0.041}, "agreement": "The methods agree on the sign. They span 0.009, or 22% of their mean size.", "lowest_site_near_the_fault": {"height_ang": -5.78, "segregation_energy_eV": {"r2SCAN": -0.013, "PBEsol": -0.022, "RPBE": -0.022}}, "sites": [{"height_ang": -1.17, "segregation_energy_eV": {"r2SCAN": 0.036, "PBEsol": 0.045, "RPBE": 0.041}, "r2SCAN": {"without_the_guest": {"stacking": "hexagonal", "neighbours_ang": "6 Al at 2.821, 3 Al at 2.832, 3 Al at 2.846"}, "neighbours_ang": "3 Al at 2.724, 6 Al at 2.783, 3 Al at 2.862", "move_off_the_site_ang": 0.08, "bader_charge_e": -0.8, "segregation_on_the_coarser_mesh_eV": 0.067}}, {"height_ang": -3.48, "segregation_energy_eV": {"r2SCAN": 0.052, "PBEsol": 0.042, "RPBE": 0.038}, "r2SCAN": {"without_the_guest": {"stacking": "cubic", "neighbours_ang": "3 Al at 2.816, 6 Al at 2.821, 3 Al at 2.832"}, "neighbours_ang": "3 Al at 2.723, 6 Al at 2.779, 3 Al at 2.838", "move_off_the_site_ang": 0.06, "bader_charge_e": -0.8, "segregation_on_the_coarser_mesh_eV": 0.073}}, {"height_ang": -5.78, "segregation_energy_eV": {"r2SCAN": -0.013, "PBEsol": -0.022, "RPBE": -0.022}, "r2SCAN": {"without_the_guest": {"stacking": "cubic", "neighbours_ang": "3 Al at 2.816, 9 Al at 2.821"}, "neighbours_ang": "6 Al at 2.774, 6 Al at 2.781", "move_off_the_site_ang": 0.0, "bader_charge_e": -0.8, "segregation_on_the_coarser_mesh_eV": -0.017}}, {"height_ang": -10.39, "segregation_energy_eV": {"r2SCAN": -0.005}, "r2SCAN": {"without_the_guest": {"stacking": "cubic", "neighbours_ang": "12 Al at 2.822"}, "neighbours_ang": "6 Al at 2.777, 6 Al at 2.781", "move_off_the_site_ang": 0.0, "bader_charge_e": -0.8, "segregation_on_the_coarser_mesh_eV": -0.003}}, {"height_ang": -12.69, "role": "the reference", "stands_at_eV": 0.0, "r2SCAN": {"without_the_guest": {"stacking": "cubic", "neighbours_ang": "12 Al at 2.822"}, "neighbours_ang": "12 Al at 2.780", "move_off_the_site_ang": 0.0, "bader_charge_e": -0.8}}], "change_in_the_fault's_energy_for_each_percent_of_those_sites_mJ_per_m2": {"about": "It's an estimate for dilute guests spread at random, with no segregation. One part sums the energies on the 6 atomic planes of Al nearest the fault, and is uncertain by about 0.7, from the reference alone. The other is from the clean fault's energies in our DFT code under biaxial strains of ±2%, as each per cent changes the lattice by −0.11%, taken as alike along all axes.", "r2SCAN": 3.5, "its_parts": {"from_the_sites": 3.5, "from_the_lattice": 0.0}}, "relaxation_volume_at_the_reference_from_the_cell's_pressure_r2SCAN_ang3": -5.2, "clean_fault_r2SCAN": {"energy_mJ_per_m2": 161, "expansion_along_the_normal_ang": 0.05, "volume_for_each_site_ang3": 15.9}, "perfect_crystal_r2SCAN": {"space_group": "Fm-3m (225)", "unstrained_cell_to_which_the_indices_refer": {"a_ang": 3.989, "b_ang": 3.989, "c_ang": 3.989, "alpha": 90.0, "beta": 90.0, "gamma": 90.0}, "bulk_modulus_at_fixed_shape_and_sites_GPa": 93}, "structures_r2SCAN": {"about": "The atoms are those nearest the guest, in Å from it, with z along the fault's normal.", "cell_ang": [[8.462, -4.885, 0.0], [0.0, 9.771, 0.0], [0.0, 0.0, 25.387]], "at_a_height_of_-1.17_ang": ["Cu 0.000 0.000 0.000", "Al 1.393 0.804 -2.197", "Al 0.000 -1.609 -2.197", "Al -1.393 0.804 -2.197", "Al 1.387 2.412 0.082", "Al 2.782 -0.004 0.082", "Al -1.395 -2.407 0.082", "Al 1.395 -2.407 0.082", "Al -2.782 -0.004 0.082", "Al -1.387 2.412 0.082", "Al 1.391 0.803 2.369", "Al 0.000 -1.606 2.369", "Al -1.391 0.803 2.369", "Al -2.829 -1.633 -2.225", "Al 2.829 -1.633 -2.225", "Al 0.000 3.267 -2.225", "Al -2.823 -1.630 2.403", "Al 2.823 -1.630 2.403", "Al 0.000 3.260 2.403", "Al 0.000 0.000 4.697", "Al -1.410 -0.814 -4.510", "Al 0.000 1.628 -4.510", "Al 1.410 -0.814 -4.510", "Al 2.811 3.251 -2.216", "Al 4.221 0.809 -2.216", "Al -1.410 -4.060 -2.216", "Al 1.410 -4.060 -2.216", "Al -4.221 0.809 -2.216", "Al -2.811 3.251 -2.216", "Al 4.231 2.443 0.084"], "at_the_reference": ["Cu 0.000 0.000 0.000", "Al 1.390 0.803 -2.268", "Al -1.390 -0.803 2.268", "Al 1.390 -0.803 2.268", "Al 0.000 -1.605 -2.268", "Al 0.000 1.605 2.268", "Al -1.390 0.803 -2.268", "Al 1.390 2.408 0.000", "Al 2.781 0.000 0.000", "Al -1.390 -2.408 0.000", "Al 1.390 -2.408 0.000", "Al -2.781 0.000 0.000", "Al -1.390 2.408 0.000", "Al 2.827 1.632 2.301", "Al -2.827 -1.632 -2.301", "Al 0.000 -3.265 2.301", "Al 2.827 -1.632 -2.301", "Al -2.827 1.632 2.301", "Al 0.000 3.265 -2.301", "Al 1.410 0.814 4.589", "Al -1.410 -0.814 -4.589", "Al 0.000 -1.628 4.589", "Al 1.410 -0.814 -4.589", "Al -1.410 0.814 4.589", "Al 0.000 1.628 -4.589", "Al -4.222 -0.810 2.295", "Al 2.812 3.251 -2.295", "Al -2.812 -3.251 2.295", "Al 4.222 0.810 -2.295", "Al -1.410 -4.061 -2.295"]}, "run_times": ["r²SCAN relaxation of the perfect crystal, in VASP (1 atoms): 258 s on 16 vCPUs (AMD EPYC).", "r²SCAN relaxation of a fault, with single points of it and of the perfect crystal, in VASP (11 atoms): 968 s on 32 vCPUs (AMD EPYC).", "a search of a guest's sites and forms on the learned potential PET-MAD (132 atoms): 51 s on 16 vCPUs (AMD EPYC).", "r²SCAN runs of the wide cell without a guest, in VASP, 2 runs (132 atoms): 3,559 to 4,060 s each on 32 vCPUs (AMD EPYC, Intel Xeon).", "r²SCAN relaxation and single point of a guest at one site, in VASP, 5 runs (132 atoms): 5,154 to 12,028 s each on 32 vCPUs (AMD EPYC, Intel Xeon).", "PBEsol search for the perfect crystal's volume, in VASP (1 atoms): 50 s on 16 vCPUs (AMD EPYC).", "PBEsol single points on r²SCAN's structures, in VASP, 4 runs (132 atoms): 5,671 to 7,890 s each on 32 vCPUs (AMD EPYC, Intel Xeon).", "RPBE search for the perfect crystal's volume, in VASP (1 atoms): 55 s on 16 vCPUs (AMD EPYC).", "RPBE single points on r²SCAN's structures, in VASP, 4 runs (132 atoms): 3,927 to 4,875 s each on 32 vCPUs (AMD EPYC)."]}